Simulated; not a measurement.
{"material": "amorphous SiO₂/largely crystalline HfO₂ with an oxide layer of 75% Pa and 25% V", "family": "dipole layers between amorphous silica and largely crystalline hafnia", "design": {"dopant": "V", "codopant": "Pa", "share": 75}, "added_cations_1e14_per_cm2": {"Pa": 5.44, "V": 1.81}, "method": "Learned potentials made this structure. NEP89 quenched the two films, and PET-MAD relaxed them, and then, with every mass set to 25 u, melted the middle of the stack at 5000 K, held it at 3200 K for 4.5 ps, cooled it to 1400 K in 9 ps and then to 100 K, and relaxed it. r²SCAN at 500 eV (PAW, Γ point, dipole correction) then relaxed it for up to 12 steps, towards 0.12 eV/Å. Atoms tagged 0 stayed where the potentials put them, and those tagged 2 moved as one body. The undoped stacks' and crystalline oxides' values were calculated beforehand in the DFT code, with the same PAW files. A threshold shift is the vacuum step of a blank, which is the same stack with a layer of HfO₂, less this stack's.", "check_against_measurements": "This method missed its check: for six elements, differences between mean shifts were 0.32 V off, where 0.25 was allowed and predicting no change gives 0.44. That supports a large change's direction, and not its size. The other quantities are unchecked. No measured shift was compared for Pa. No measured shift was compared for V.", "limits": "There is no silicon channel, gate metal or fixed charge, and the layer was put at the interface by hand. The potentials have no explicit long-range electrostatics. PET-MAD's energies favour large dipoles more than r²SCAN's do, so it probably exaggerates differences between layers. The slab's free faces can set its gap. The melt's height is fixed by an assumed volume for each oxide, which the added thickness mostly repeats.", "note": "This is one small glass. Its step scatters from glass to glass by 0.6 to 1.2 V, depending on the layer, so only the mean of many is a prediction. A state's shares are as the DFT code divides it among the atoms, and another division would give other shares.", "zero_of_the_shifts": "The blank only adds HfO₂ to HfO₂, which should shift nothing, yet its vacuum step lies 0.26 ± 0.05 V from that of the stack with no layer, for an unknown cause. So the zero of these shifts is unsure by about that much, and those from the blank were mostly more negative than the measured ones.", "threshold_shift_of_all_cells_V": {"mean": -0.267, "standard_error": 0.06, "cells": 127, "mean_from_the_stack_with_no_layer": -0.001}, "left_out_of_the_mean_because": "the gap was under 0.2 eV", "r2SCAN": {"vacuum_step_hafnia_less_silica_eV": -2.936, "slab_gap_eV": 0.046, "highest_filled_state_shares": {"O": 0.93, "Si": 0.06, "Hf": 0.0, "Pa": 0.01, "V": 0.0}, "lowest_empty_state_shares": {"O": 0.15, "Si": 0.0, "Hf": 0.0, "Pa": 0.72, "V": 0.12}, "threshold_shift_V": 1.351, "largest_force_left_eV_per_angstrom": 0.077, "dopants": {"Pa": {"effective_coordination_number": 5.52, "oxygen_bond_angstrom": 2.19, "share_of_its_oxygens_on_Si": 0.48, "share_of_its_oxygens_on_Hf": 0.28}, "V": {"effective_coordination_number": 3.93, "oxygen_bond_angstrom": 1.709, "share_of_its_oxygens_on_Si": 0.38, "share_of_its_oxygens_on_Hf": 0.25}}, "Si_O_Si_bridges": 40, "oxygens_on_one_Si": 16, "O_O_bonds": 0}, "structure_from_the_learned_potentials": {"cell_angstrom": [10.5, 10.5, 30.0], "elements": "O O Si O O O O Si O O O Si O O O Si O Si Si O O O O O O O Si O Si Si O O O Si O O Si O Si O Si O O O O Si O O Si O Si O O O O Si O O Si O O Si Si O O Si Si O Si Si O O O Hf O Hf O Hf Hf Hf Hf Hf O O O O O Hf O O O O O O O Hf O Hf O Hf O Hf O O Hf O Hf O Hf O O O Hf O O O O Hf O O O O O Hf O Hf Hf O O O Hf O Hf O O O O Hf O Hf O O O O O O O O O O Pa V Pa O Pa O O O O O O O O O Pa O O V O O Pa Pa", "tags": "0111011001111001111101001101100101010000011001100000110001111011000011011112221212222212111212112221222111221211112221221212112112111111222221211111111111111111111111111111", "positions_angstrom": [[8.967, 6.445, 8.402], [6.24, 3.704, 12.871], [1.562, 3.127, 12.069], [5.036, 6.685, 10.001], [9.405, 0.626, 8.288], [2.079, 3.953, 13.361], [9.124, 4.839, 10.504], [9.169, 3.607, 6.533], [5.308, 5.463, 5.574], [5.637, 8.013, 14.777], [9.526, 2.181, 19.597], [2.103, 7.057, 16.883], [6.067, 2.33, 10.654], [7.286, 8.563, 8.166], [1.901, 3.538, 7.815], [3.278, 0.995, 13.163], [7.289, 0.232, 9.821], [2.079, 4.361, 9.185], [8.889, 10.493, 9.672], [2.89, 9.581, 10.038], [4.008, 9.13, 7.655], [3.647, 4.715, 9.338], [6.119, 5.39, 8.007], [0.86, 5.498, 9.075], [4.726, 1.6, 12.821], [8.107, 7.768, 13.96], [3.455, 10.267, 8.65], [6.736, 1.698, 18.07], [3.49, 9.016, 11.441], [6.698, 5.622, 6.455], [3.082, 10.198, 5.493], [9.589, 0.498, 11.071], [2.336, 0.606, 7.826], [6.068, 4.093, 14.417], [7.866, 4.524, 6.108], [9.532, 2.304, 14.712], [9.377, 0.523, 6.661], [7.292, 7.122, 6.099], [1.704, 3.716, 6.212], [3.676, 7.601, 5.359], [1.979, 0.696, 6.232], [3.264, 9.939, 12.767], [6.114, 6.771, 12.462], [3.804, 6.419, 7.539], [4.608, 0.813, 9.173], [6.128, 2.212, 12.234], [6.605, 2.103, 7.987], [8.884, 2.026, 6.209], [8.414, 7.812, 9.076], [9.402, 3.874, 8.118], [4.685, 5.792, 8.73], [0.396, 0.261, 6.084], [1.859, 3.523, 10.55], [2.203, 8.476, 16.002], [2.661, 4.949, 5.65], [9.754, 5.168, 9.023], [0.123, 4.007, 5.851], [2.008, 1.587, 12.296], [6.656, 7.044, 13.946], [5.104, 8.819, 11.285], [7.504, 7.512, 10.43], [7.172, 8.71, 6.532], [9.772, 4.691, 11.968], [10.404, 3.152, 12.14], [8.358, 9.813, 6.163], [4.127, 9.036, 6.038], [3.829, 6.07, 5.956], [2.122, 2.226, 5.656], [6.0, 7.477, 11.006], [6.163, 1.379, 9.305], [5.762, 9.239, 5.866], [9.446, 8.935, 9.548], [5.816, 0.246, 15.702], [7.633, 3.253, 19.213], [8.962, 7.32, 18.9], [3.867, 9.496, 23.106], [0.365, 5.614, 24.586], [2.114, 1.659, 24.209], [4.027, 8.421, 19.22], [7.362, 4.252, 23.116], [5.639, 5.769, 20.466], [2.115, 6.911, 24.214], [9.105, 5.662, 22.634], [7.367, 8.059, 24.641], [9.103, 0.411, 22.623], [0.365, 8.057, 24.637], [10.35, 9.541, 16.914], [0.364, 4.248, 23.111], [7.373, 9.705, 21.015], [3.83, 9.722, 20.95], [4.07, 1.659, 20.18], [5.618, 8.381, 22.825], [3.402, 2.917, 17.224], [2.114, 5.661, 22.631], [5.668, 7.161, 18.929], [0.074, 8.525, 18.794], [7.362, 2.806, 24.638], [7.364, 9.498, 23.106], [9.111, 3.135, 22.822], [9.205, 5.918, 20.482], [9.114, 8.381, 22.822], [0.364, 9.496, 23.108], [7.359, 0.364, 24.58], [0.37, 4.685, 21.043], [7.3, 8.399, 19.304], [0.351, 10.073, 20.864], [9.11, 1.661, 24.208], [5.613, 3.135, 22.825], [2.188, 0.462, 20.431], [5.616, 5.663, 22.632], [1.964, 4.57, 18.91], [1.726, 2.158, 19.538], [0.332, 3.277, 18.423], [7.181, 8.862, 17.046], [3.866, 0.362, 24.579], [2.116, 3.132, 22.819], [0.365, 2.805, 24.632], [9.0, 0.554, 20.559], [5.612, 0.412, 22.621], [3.865, 8.056, 24.636], [7.465, 4.492, 20.921], [2.115, 8.382, 22.822], [7.348, 6.979, 20.785], [5.616, 6.91, 24.219], [2.097, 9.7, 18.822], [3.638, 3.335, 19.161], [5.612, 1.657, 24.209], [2.71, 5.824, 16.061], [3.788, 4.48, 20.931], [0.356, 0.364, 24.579], [5.674, 0.569, 20.563], [9.21, 4.639, 18.938], [2.071, 5.86, 20.478], [5.641, 4.154, 19.097], [0.551, 4.131, 16.43], [5.668, 9.741, 19.136], [7.361, 5.615, 24.596], [9.113, 6.912, 24.218], [3.861, 2.804, 24.638], [3.865, 4.248, 23.113], [2.112, 0.409, 22.626], [8.926, 9.838, 18.994], [3.864, 5.614, 24.588], [3.849, 6.99, 20.691], [10.449, 8.428, 12.394], [6.662, 5.59, 14.701], [2.872, 1.304, 14.728], [7.461, 1.408, 12.77], [8.818, 2.926, 17.25], [0.519, 5.748, 11.886], [2.595, 3.762, 15.489], [5.732, 9.103, 16.162], [9.106, 4.347, 15.438], [4.379, 8.938, 17.124], [9.486, 0.86, 13.137], [7.258, 1.789, 20.635], [8.964, 6.311, 15.996], [4.555, 3.98, 14.873], [2.633, 7.678, 11.885], [0.539, 7.199, 20.335], [8.981, 4.923, 13.333], [2.756, 7.087, 18.382], [8.449, 10.352, 14.902], [0.883, 1.641, 17.029], [1.732, 0.02, 16.256], [7.029, 3.164, 15.351], [0.83, 6.94, 14.279], [1.046, 7.26, 12.593], [0.463, 10.178, 14.423], [0.527, 7.141, 17.284], [7.72, 1.158, 16.392], [9.747, 8.192, 15.231]]}, "structure_after_r2SCAN": {"cell_angstrom": [10.5, 10.5, 30.0], "elements": "O O Si O O O O Si O O O Si O O O Si O Si Si O O O O O O O Si O Si Si O O O Si O O Si O Si O Si O O O O Si O O Si O Si O O O O Si O O Si O O Si Si O O Si Si O Si Si O O O Hf O Hf O Hf Hf Hf Hf Hf O O O O O Hf O O O O O O O Hf O Hf O Hf O Hf O O Hf O Hf O Hf O O O Hf O O O O Hf O O O O O Hf O Hf Hf O O O Hf O Hf O O O O Hf O Hf O O O O O O O O O O Pa V Pa O Pa O O O O O O O O O Pa O O V O O Pa Pa", "tags": "0111011001111001111101001101100101010000011001100000110001111011000011011112221212222212111212112221222111221211112221221212112112111111222221211111111111111111111111111111", "positions_angstrom": [[8.967, 6.445, 8.402], [6.356, 3.827, 12.716], [1.601, 3.188, 12.017], [5.016, 6.724, 9.979], [9.405, 0.626, 8.288], [2.109, 4.043, 13.286], [9.118, 4.841, 10.501], [9.169, 3.607, 6.533], [5.308, 5.463, 5.574], [5.66, 8.087, 14.669], [9.676, 2.441, 19.393], [2.159, 7.283, 16.672], [6.151, 2.423, 10.482], [7.286, 8.563, 8.166], [1.901, 3.538, 7.815], [3.384, 1.136, 13.062], [7.279, 0.221, 9.84], [2.086, 4.386, 9.152], [8.867, 10.496, 9.65], [2.898, 9.59, 10.051], [4.008, 9.13, 7.655], [3.648, 4.726, 9.357], [6.119, 5.39, 8.007], [0.86, 5.498, 9.075], [4.788, 1.78, 12.656], [8.126, 7.903, 13.826], [3.455, 10.267, 8.65], [6.836, 1.796, 17.954], [3.552, 9.088, 11.444], [6.698, 5.622, 6.455], [3.082, 10.198, 5.493], [9.612, 0.573, 11.018], [2.336, 0.606, 7.826], [6.092, 4.233, 14.246], [7.866, 4.524, 6.108], [9.334, 2.426, 14.648], [9.377, 0.523, 6.661], [7.292, 7.122, 6.099], [1.704, 3.716, 6.212], [3.676, 7.601, 5.359], [1.979, 0.696, 6.232], [3.4, 10.067, 12.741], [6.105, 6.759, 12.42], [3.804, 6.419, 7.539], [4.608, 0.813, 9.173], [6.205, 2.338, 12.057], [6.643, 1.928, 7.832], [8.884, 2.026, 6.209], [8.414, 7.812, 9.076], [9.402, 3.874, 8.118], [4.685, 5.792, 8.73], [0.396, 0.261, 6.084], [1.836, 3.545, 10.502], [2.284, 8.672, 15.77], [2.661, 4.949, 5.65], [9.754, 5.168, 9.023], [0.123, 4.007, 5.851], [2.054, 1.659, 12.244], [6.711, 7.137, 13.846], [5.151, 8.846, 11.283], [7.518, 7.494, 10.428], [7.172, 8.71, 6.532], [9.809, 4.782, 11.936], [10.44, 3.236, 12.144], [8.358, 9.813, 6.163], [4.127, 9.036, 6.038], [3.829, 6.07, 5.956], [2.122, 2.226, 5.656], [6.007, 7.489, 10.97], [6.182, 1.356, 9.189], [5.762, 9.239, 5.866], [9.437, 8.938, 9.578], [5.928, 0.428, 15.408], [7.726, 3.465, 18.988], [9.083, 7.582, 18.675], [3.998, 9.782, 22.828], [0.496, 5.9, 24.308], [2.245, 1.945, 23.932], [4.133, 8.669, 18.983], [7.493, 4.538, 22.838], [5.764, 6.028, 20.191], [2.246, 7.197, 23.936], [9.236, 5.948, 22.357], [7.498, 8.345, 24.363], [9.233, 0.697, 22.345], [0.495, 8.343, 24.359], [10.485, 9.808, 16.709], [0.495, 4.534, 22.834], [7.497, 9.97, 20.74], [3.95, 9.988, 20.682], [4.199, 1.903, 19.927], [5.748, 8.667, 22.548], [3.712, 3.185, 16.991], [2.244, 5.947, 22.353], [5.769, 7.392, 18.65], [0.184, 8.788, 18.575], [7.493, 3.092, 24.361], [7.495, 9.783, 22.828], [9.242, 3.421, 22.545], [9.318, 6.165, 20.205], [9.244, 8.667, 22.544], [0.494, 9.782, 22.83], [7.49, 0.65, 24.303], [0.499, 4.93, 20.739], [7.407, 8.647, 19.046], [0.48, 10.318, 20.582], [9.241, 1.947, 23.931], [5.744, 3.421, 22.547], [2.326, 0.728, 20.174], [5.747, 5.949, 22.355], [2.102, 4.816, 18.611], [1.875, 2.443, 19.325], [0.449, 3.525, 18.217], [7.248, 9.128, 16.818], [3.997, 0.648, 24.301], [2.247, 3.418, 22.542], [0.496, 3.091, 24.354], [9.129, 0.803, 20.292], [5.742, 0.698, 22.343], [3.996, 8.342, 24.359], [7.606, 4.759, 20.656], [2.246, 8.668, 22.544], [7.45, 7.239, 20.523], [5.747, 7.196, 23.941], [2.229, 10.004, 18.539], [3.765, 3.576, 18.93], [5.743, 1.943, 23.931], [2.794, 6.01, 15.937], [3.915, 4.752, 20.655], [0.487, 0.65, 24.301], [5.828, 0.838, 20.262], [9.299, 4.891, 18.645], [2.194, 6.13, 20.187], [5.786, 4.386, 18.857], [0.538, 4.396, 16.215], [5.77, 9.949, 18.898], [7.492, 5.901, 24.319], [9.244, 7.198, 23.94], [3.992, 3.09, 24.361], [3.996, 4.534, 22.835], [2.242, 0.695, 22.348], [9.028, 10.096, 18.726], [3.995, 5.9, 24.31], [3.979, 7.254, 20.448], [10.457, 8.583, 12.569], [6.784, 5.683, 14.632], [3.045, 1.51, 14.63], [7.511, 1.523, 12.65], [8.834, 3.098, 17.094], [0.514, 5.882, 11.817], [2.666, 3.954, 15.382], [5.796, 9.3, 15.931], [9.051, 4.609, 15.418], [4.437, 9.223, 16.894], [9.539, 1.062, 13.015], [7.41, 2.058, 20.454], [9.029, 6.588, 15.832], [4.541, 4.275, 14.568], [2.666, 7.787, 11.962], [0.651, 7.45, 20.104], [9.038, 5.022, 13.308], [2.79, 7.363, 18.193], [8.585, 10.411, 14.716], [1.153, 1.996, 16.801], [1.863, 0.228, 16.077], [6.948, 3.291, 15.273], [0.887, 6.99, 14.226], [1.067, 7.363, 12.578], [0.621, 10.461, 14.309], [0.589, 7.398, 17.064], [7.767, 1.354, 16.16], [9.827, 8.441, 15.003]]}, "run_times": ["melt and quench of 2 cells with the learned potential PET-MAD, 64 runs (172 atoms): 1,989 to 6,439 s each on 4 vCPUs (AMD EPYC, Intel Xeon).", "r²SCAN relaxation, 128 runs (172 atoms): 423 to 2,079 s each on 16 vCPUs (AMD EPYC, Intel Xeon).", "HSE06 single point, 4 runs (172 atoms): 623 to 1,666 s each on 16 vCPUs (AMD EPYC, Intel Xeon)."]}